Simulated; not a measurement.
{"formula": "BaBi2As2", "space_group": "R-3m", "property": "Bader charges", "method": {"name": "r²SCAN+rVV10, with Bader's analysis of the density", "program": "our DFT code", "known_error": "In our tests on over 100 crystals, our DFT code's and VASP's mean charges of an element differed by 0.01 e in the median, and by about 0.3 e at most, in perchlorates, where our DFT code's match a calculation with all the electrons."}, "notes": ["A Bader charge is not an oxidation state: in a salt it's usually smaller, and in an alloy it also counts how the atoms share the space.", "Our own script averages the atoms' charges, and gives any maximum of the density on a bond between two like atoms of a non-metal or metalloid to those atoms.", "Electrons between the atoms, as in an electride, count as an atom's unless the density has a maximum there.", "The values leave out spin–orbit coupling."], "structure": {"cell": {"a": 4.654, "c": 25.267}, "sites": [["Ba", "3a", 0, 0, 0], ["Bi", "6c", 0, 0, 0.2116], ["As", "6c", 0, 0, 0.4122]], "relaxed_in": "r²SCAN+rVV10", "starting_structure": "a calculated one from the Alexandria database"}, "values": {"mean_charges_e": {"Ba": 1.32, "Bi": 0.29, "As": -0.95}, "mean_basin_volumes_Å3": {"Ba": 28.2, "Bi": 32.2, "As": 32.6}}, "ground_state": {"method": "r²SCAN+rVV10", "program": "our DFT code", "energy_above_hull_meV_per_atom": 113, "magnetic_order": "none"}, "run_times": {"this_property": ["Our DFT code, r²SCAN+rVV10 single point with Bader charges (5 atoms, 578 k-points): 11 s on 4 vCPUs (AMD EPYC)."]}}